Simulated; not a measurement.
{"film": "amorphous Ga₂O₃", "defect": "one H in an oxygen vacancy", "method": "Plane-wave PAW DFT in VASP 6.6.1, with the potentials In_d, Ga_d_GW, Zn, O and H, at 450 eV, in a periodic amorphous cell of about 72 metal atoms, made self-consistent at the one k-point (¼, ¼, ¼). Each run begins with a rough one in PBEsol, which in a charged cell gives a BRMIX warning, as it starts from neutral atoms. Every run is a single point at a structure that r²SCAN relaxed in our DFT code, in a cell that a learned potential had quenched. A defect's structure is a minimum from a search about one site. It needn't be the lowest there, nor its charge the stable one. The cell has one defect for about 100 O, and a uniform background cancels any charge. Its O are matched to the perfect film's by the least movement, which also names any vacant site, and a distance from the defect is from the nearest of that site and its H. r²SCAN and LAK are meta-GGAs, and HSE06 is a screened hybrid. A shift is a core electron's binding energy, as XPS sees it, less its element's mean in the perfect cell. An initial-state shift has no hole, and is that of the depth of r²SCAN's 1s level, for the metals too. A shift with the hole comes from the cost in total energy of taking an electron from one atom's O 1s, In 3d, Ga 2p or Zn 2p shell and out of the cell, while the valence electrons relax, without spin, and the atoms and the other core electrons are held. That cost less the 1s level's depth is set against its mean over eight O, or two atoms of that metal, drawn at random from the perfect cell, and the difference is added to the initial-state shift. A defect's cell is aligned with the perfect one on the levels of the half of the atoms that lie furthest from the defect. The atoms described are any hydroxyl's O, the nearest metal to any H on metal and, where electrons are trapped, the nearby metal or pair of metals whose spheres gain most s electrons in r²SCAN. Beside an H, those must also match the metals that hold the electrons in our DFT code. If that leaves no O or no metal, the most changed one is added, which is that within 4 Å whose 1s level the defect moves most, up or down. In, Ga and Zn count as bonded to O within 2.65, 2.35 and 2.5 Å, and to H within 2.45, 2.2 and 2.25, and H to O within 1.3.", "film's_making": "The film is modelled by 8 cubic, periodic and stoichiometric cells of 180 atoms, with no surface and no hydrogen of their own. A learned potential cooled each from a melt, at 10 K/ps from 1,900 to 700 K, at no pressure. r²SCAN relaxed the cells to zero pressure, though a cube keeps a shear stress of about 1 GPa, and aged them: it put a vacancy (neutral, and +2) or a proton at each O, or a hydride beside each metal atom, relaxed, undid that and relaxed again, and kept any form that was over 0.04 eV lower with no O–O or metal–metal bond. A wider search can still find lower ones. A sputtered or ALD film isn't made so, and its structure may differ.", "known_errors": "An initial-state shift can have the wrong sign beside a defect: in our first 450 or so defects, r²SCAN's hole added 0.4 to 1.0 eV at a hydroxyl, and took 0.3 to 1.0 eV from a metal with trapped electrons, 0.2 ± 0.1 from a hydride's metal and 0.1 ± 0.2 from an O beside a vacancy. Beside a charged defect that was alone, with no free carriers, the shifts would be roughly 0.2 eV higher for each positive charge and lower for each negative one, which can be 100% of them, and that isn't added. The few drawn atoms leave the zero of the shifts with a hole unsure by about 0.04 eV, or 8% of a shift of 0.5 eV. In five defects' cells, a cutoff of 600 eV or four k-points moved r²SCAN's shifts by at most 0.01 eV, or 2% of their mean size. Between gases, such shifts were within about 5% of those of PySCF with all electrons, though each metal had only two or three gases. No larger cell was tried, and no second code has repeated a film.", "lab_check": "Against hydroxyls' measured O 1s shifts in eight crystalline hydroxides and oxyhydroxides, r²SCAN's were 14% (0.16 eV) off on average, mostly too small, which passes our bar of 25%. LAK's and HSE06's were 12% off. In amorphous InGaZnO₄, ZnGa₂O₄ and ZnAl₂O₄, seven separations of O 1s from a metal's line, less the same in that metal's own oxide, were 92% (0.23 eV) off in r²SCAN, which misses that bar, though the sources themselves scatter by 0.1 to 0.3 eV. The shifts of metal–metal bonds in GaSe and InSe had the right sign and were 33% too small, but are too few for a test. No shift at a vacancy or a hydride was checked.", "series": "XPS shifts: single H atoms in oxygen vacancies in amorphous Ga₂O₃", "cell": {"name": "cell 2, site 154", "atoms_with_no_defect": "Ga72 O108", "side_Å": 12.88, "film's_density_g/cm³": 5.26}, "charge": "−1", "hydrogen_is": "H on metal", "metals_about_the_vacant_site_in_the_perfect_film": "Ga3", "atoms_within_4_Å_of_the_defect_or_described_below,_by_their_numbers_in_this_cell,_xyz_in_Å": "the vacant site: -0.23 -0.34 -0.07; H 179: 0.00 0.00 0.00; Ga 46: 0.11 -0.38 1.68; Ga 16: -0.53 0.94 -1.41; O 120: -1.86 -0.60 -1.53; O 92: -1.12 -1.82 1.45; Ga 61: -2.29 -1.54 0.03; O 154: 0.51 2.38 -0.68; O 98: 1.57 0.84 1.82; O 100: -1.21 0.67 2.49; Ga 37: 1.62 2.32 0.77; O 125: 0.47 0.61 -2.98; O 119: -2.20 1.91 -1.54; O 111: 1.52 -1.55 2.50; O 87: -1.82 -3.13 -0.97; O 155: -3.48 0.06 0.75; Ga 59: -2.80 1.40 1.80; O 164: 0.23 3.02 1.99; O 161: 3.21 1.71 -0.43; Ga 56: 2.84 -0.24 2.50; Ga 35: 1.44 -2.97 -2.30; Ga 70: 0.46 -1.10 -3.77; Ga 4: -3.27 0.41 -2.34; Ga 26: -2.33 -2.45 -2.64", "about_this_form": ["A wider search in r²SCAN has since found a lower form at this site and charge.", "Its H is bonded as at charge +1, and metals nearby trap the two further electrons. Except in Ga-rich films with no In, such forms nearly always lie over their site's form at +1 in HSE06, even with the Fermi level at the conduction edge."], "atoms": [{"line": "O 1s of atom 155", "is": "the most changed O within 4 Å", "neighbours_(and_how_many_O_each_metal_has)": "Ga at 1.83 Å (4 O), Ga at 1.85 Å (4 O), Ga at 2.12 Å (5 O)", "from_the_defect_Å": 3.38, "in_the_perfect_film": "Ga at 1.79 Å (4 O), Ga at 1.79 Å (4 O)", "moved_from_there_Å": 0.7, "initial-state_shift_in_r²SCAN_eV": 0.33, "of_which_the_change_from_the_perfect_film_eV": 1.05, "shift_with_the_hole_eV": {"r²SCAN": 0.28, "LAK": 0.3, "HSE06": 0.28}}, {"line": "Ga 2p of atom 46", "is": "the nearest metal to an H on metal", "neighbours": "O at 1.87, 1.91, 1.91 and 2.01 Å; H at 1.72 Å; nearest metal Ga at 2.86 Å", "from_the_defect_Å": 1.72, "in_the_perfect_film": "O at 1.85, 1.89, 1.92, 1.92 and 2.02 Å; nearest metal Ga at 2.83 Å", "moved_from_there_Å": 0.11, "initial-state_shift_in_r²SCAN_eV": 0.6, "of_which_the_change_from_the_perfect_film_eV": 0.74, "shift_with_the_hole_eV": {"r²SCAN": 0.39, "LAK": 0.39, "HSE06": 0.43}}, {"line": "Ga 2p of atom 35", "is": "a metal with a share of the trapped electrons", "neighbours": "O at 1.93, 1.96 and 2.09 Å; nearest metal Ga at 2.57 Å", "from_the_defect_Å": 3.83, "in_the_perfect_film": "O at 1.79, 1.81, 1.82 and 1.97 Å; nearest metal Ga at 2.83 Å", "moved_from_there_Å": 1.2, "s_electrons_gained_in_r²SCAN": 0.2, "initial-state_shift_in_r²SCAN_eV": -0.76, "of_which_the_change_from_the_perfect_film_eV": -1.13, "shift_with_the_hole_eV": {"r²SCAN": -1.34, "LAK": -1.35, "HSE06": -1.44}}], "other_atoms_within_4_Å": {"columns": "the atom (and its neighbours), its distance from the defect in Å, its initial-state shift in r²SCAN, and the change in that from the perfect film, in eV", "rows": ["Ga 16 (4 O and 1 H, was 5 O) 1.78 0.49 0.58", "O 120 (Ga4) 2.20 0.38 0.56", "O 92 (Ga3) 2.30 0.67 0.82", "Ga 61 (5 O) 2.39 0.31 0.49", "O 154 (Ga3) 2.53 0.11 0.13", "O 98 (Ga3) 2.55 0.42 0.16", "O 100 (Ga3) 2.85 -0.16 0.24", "Ga 37 (5 O) 2.94 -0.12 0.08", "O 125 (Ga3) 3.08 0.06 -0.16", "O 119 (Ga4) 3.29 -0.27 0.17", "O 111 (Ga3) 3.31 0.47 0.22", "O 87 (Ga3) 3.33 -0.19 -0.01", "Ga 59 (4 O) 3.61 -0.24 0.43", "O 164 (Ga3) 3.63 -0.44 0.03", "O 161 (Ga3) 3.67 -0.35 0.01", "Ga 56 (4 O) 3.79 0.34 0.15", "Ga 70 (4 O) 3.84 -0.19 -0.40", "Ga 4 (5 O) 3.87 0.02 0.28", "Ga 26 (5 O) 3.93 -0.06 0.11"]}, "initial-state_shifts_in_r²SCAN_of_the_cell's_107_O": {"mean_change_from_the_perfect_film_of_the_12_within_4_Å_eV": 0.27, "greatest_eV": {"here": 0.83, "at_the_same_sites_in_the_perfect_film": 0.86}, "number_over_+0.8_eV": {"here": 2, "at_the_same_sites_in_the_perfect_film": 2}}, "rough_addition_to_the_shifts_beside_the_defect_if_it_were_alone,_with_no_background_or_free_carriers,_as_a_point_charge_in_the_film's_calculated_static_permittivity_eV": -0.24, "mean_seconds_for_one_hole_on_16_vCPUs,_with_the_last_two_starting_from_r²SCAN's_orbitals": {"the start in PBEsol": 318, "r²SCAN": 362, "LAK": 351, "HSE06": 2618}, "run_times": ["r²SCAN ground state, with core levels and field gradients, in VASP, 2 runs (180 atoms): 594 to 801 s each on 16 vCPUs (AMD EPYC).", "single points with a core hole in r²SCAN, then LAK, then HSE06, in VASP, 3 runs (180 atoms): 3,103 to 3,943 s each on 16 vCPUs (AMD EPYC, Intel Xeon).", "LAK ground state, with core levels and field gradients, in VASP (180 atoms): 539 s on 16 vCPUs (Intel Xeon).", "HSE06 ground state, with core levels and field gradients, in VASP (180 atoms): 2,904 s on 16 vCPUs (Intel Xeon)."]}